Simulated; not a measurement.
{"formula": "CaAg2SiSe4", "space_group": "I222", "property": "point defect", "of": {"defect": "Sr on Ag's site"}, "method": {"name": "r²SCAN+rVV10 supercell at one k-point, searched from several starting structures in PBEsol, corrected for its size, and set against HSE06's band edges", "program": "VASP 6.6.1, with our DFT code for the band edges and the permittivity, and pydefect 0.10.1 for the correction"}, "notes": ["Charges from +1 to −1 were calculated, in a supercell of 48 atoms whose images lie 10.4 Å apart. There, at one mean-value k-point, away from Γ, VASP relaxed eleven defect structures with PBEsol, and then, with r²SCAN+rVV10, the best at each charge that the defect held. A relaxation stops, often at its first step in the second functional, once it is predicted to gain under 4 meV more in the first or 8 meV in the second, and that gain is counted. One that runs out of steps may have up to 50 meV left. The size correction (after Kumagai and Oba) uses a static permittivity of 11.0 to 18.7 by axis.", "Only the nearest neighbours are listed, so longer bonds may be left out.", "The remaining notes are on the crystal's structure and ground state.", "r²SCAN+rVV10 puts Cu's and Ag's filled d levels too high, so such a compound's gap is typically 0.6 to 1.1 eV too narrow, and can close."], "caution": "Some of these results are doubtful; see the notes after them.", "values": {"host_band_gap_eV": 0.8, "stable_charges": [1, 0], "further_charges_may_be_stable": true, "transition_levels": [{"charges": "+1/0", "above_valence_band_eV": 0.79, "below_conduction_band_eV": 0.01, "kind": "shallow donor"}], "formation_energy_with_fermi_level_at_valence_band_top_eV": {"+1": 0.75, "0": 1.54, "-1": 2.84}, "formation_energy_with_fermi_level_in_mid_gap_eV": 1.15, "growth_for_these_energies": {"favours_the_defect": "most", "chemical_potentials_from_elements_at_0_K_eV": {"Sr": -4.44, "Ag": 0.0}, "in_equilibrium_with": ["the phases into which the crystal would decompose, in its place", "elemental Ag", "solid SiSe₂ (structure by analogy)", "solid Ag₈SiSe₆ from Alexandria", "solid SrAg₂SiSe₄ from OQMD"]}}, "structure": {"cell": {"a": 7.099, "b": 7.331, "c": 7.322}, "sites": [["Ag", "4g", 0, 0.2983, 0], ["Ca", "2b", 0.5, 0, 0], ["Si", "2c", 0, 0, 0.5], ["Se", "8k", 0.1851, 0.1773, 0.318]], "relaxed_in": "r²SCAN+rVV10", "starting_structure": "a calculated one, made by putting other elements into a structure from the Materials Project or the Crystallography Open Database and relaxing it with the learned potential PET-OMat"}, "ground_state": {"method": "r²SCAN+rVV10", "program": "our DFT code", "energy_above_hull_meV_per_atom": 42, "magnetic_order": "none"}, "notes_on_the_results": {"notes": ["Aligned by the mean electrostatic potential, HSE06's valence-band top lies 0.30 eV below r²SCAN+rVV10's, and its conduction-band bottom 0.18 eV above r²SCAN+rVV10's, whose gap is 0.32 eV with the supercell's settings. Unless it is said below, a deep level stays put while those edges move, so its depth changes by that edge's shift.", "The level (+1/0) is shallow: no deeper state of its electron was found by a search that began in PBEsol, and a hydrogen-like model with a calculated band mass of 0.22 free-electron masses binds it by roughly 0.014 eV. No negative state was found to be stable in the gap (though the crossing (+1/−1) lies only 0.24 eV inside the conduction band).", "At a charge of +1, it has 7 Se at 2.97 to 3.57 Å and 1 Ag at 3.38 Å, where Ag had 4 Se at 2.61 to 2.82 Å and 1 Ag at 2.96 Å, and lies 1.1 Å off the site, and one Ag atom has moved 1.5 Å away from the defect's site.", "At a charge of −1 it or the atoms near it can rearrange, but the best such structure that was found misses being stable by 0.50 eV where it comes nearest: it has 6 Se at 2.97 to 3.30 Å and 1 Ag at 3.29 Å, where Ag had 4 Se at 2.61 to 2.82 Å and 1 Ag at 2.96 Å, and lies 1.2 Å off the site, and one Ag atom has moved 1.5 Å away from the defect's site.", "These energies put the crystal 42 meV per atom above its competing phases of other formulas, so it is taken as level with them, which narrows the chemical potentials' range or fixes them.", "At a charge of +1 and −1 at least one starting structure didn't settle, or rearranged the whole cell, and is left out. At a charge of −1 the extra electrons spread widely from each of the search's usual starting structures that settled in PBEsol, whose conduction band lies too low. So four distorted starting structures were relaxed again at a k-point where that band lies 0.35 eV higher. The lowest structure that kept those electrons localised is the best at that charge back at the usual k-point, but its distortion reaches too far for this cell. A DX centre isn't ruled out."], "on_the_method": {"known_error": "Twenty donors' levels were 0.15 eV from measured ones on average, but the seven deeper than 0.1 eV were 0.4 off and the worst 1.4; formation energies were 0.5 eV off for Schottky and Frenkel pairs, nearly all in halides, and a like calculation of neutral oxygen vacancies was 0.8 eV off."}}, "run_times": {"this_property": ["Our DFT code, r²SCAN single point, 2 runs (8 atoms): 9 s (4×4×4 k-mesh) and 13 s (192 k-points) on 4 vCPUs (AMD EPYC).", "Our DFT code, r²SCAN single point with band energies, 2 runs (8 atoms, 108 k-points): 13 s (bands at 8 k-points) and 32 s (bands at 102 k-points) on 4 vCPUs (AMD EPYC).", "Our DFT code, HSE06 single point, 2 runs (8 atoms, 96 k-points): 8.1 to 8.9 min each on 16 vCPUs.", "Our DFT code, r²SCAN single point with band energies (8 atoms, 108 k-points, bands at 4 k-points): 13 s on 4 vCPUs (AMD EPYC).", "Our DFT code, r²SCAN DFPT Γ-point phonons, permittivity and Born charges with their ground state (8 atoms, 108 k-points, 500-point k-mesh for the density and further k-points of its own for the field's response): 3.3 min on 4 vCPUs (AMD EPYC 9R45).", "pydefect, finite-size charge corrections, 11 runs: 2 s each on 4 vCPUs, summing to 22 s.", "Its runs, timed or not, include those on the perfect crystal, and any on an element, but not those behind its hull of competing phases."]}}